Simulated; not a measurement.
{"formula": "Sr2Cu2TeSF2", "space_group": "P4mm", "property": "effective masses", "method": {"name": "r²SCAN without spin–orbit coupling or phonons, as the bare bands' conductivity masses, averaged over each edge's carriers at 300 K", "program": "The DFT code and BoltzTraP2 26.3.1", "known_error": "In our tests against HSE06 with spin–orbit coupling, r²SCAN's mean masses were 8% off for the electrons of 12 semiconductors and 13% off for the holes of nine, which were mostly too light."}, "notes": ["A carrier's mass is the harmonic mean over directions.", "The distance to the next band is the least at one k-point, among the states within 0.1 eV of the edge.", "Spin–orbit coupling on its heavy atoms can change the masses markedly.", "Spin–orbit coupling splits a degenerate valence top, and can make the holes' density-of-states mass lighter.", "Values are capped at 50 mₑ. A heavier mass is only rough, and the interpolation's noise can make it far too light.", "The remaining notes are on the crystal's structure and ground state.", "r²SCAN puts Cu's and Ag's filled d levels too high, so such a compound's gap is typically 0.6 to 1.1 eV too narrow, and can close.", "With spin–orbit coupling a gap in r²SCAN is usually too narrow, so it needn't be nearer the real one than the gap without."], "structure": {"cell": {"a": 4.077, "c": 9.024}, "sites": [["Sr", "1a", 0, 0, 0], ["Sr", "1b", 0.5, 0.5, 0.3121], ["Cu", "2c", 0.5, 0, 0.6976], ["Te", "1a", 0, 0, 0.5072], ["S", "1b", 0.5, 0.5, 0.8406], ["F", "2c", 0.5, 0, 0.1573]], "relaxed_in": "r²SCAN", "starting_structure": "a calculated one from the Open Quantum Materials Database"}, "values": {"electron_mass_mₑ": 0.41, "electron_masses_by_direction_mₑ": {"in the ab plane": 0.37, "along c": 0.51}, "electron_density_of_states_mass_mₑ": 0.39, "effective_density_of_conduction_states_at_300_K_per_cm3": 6.1e+18, "conduction_bottom_at": "Γ", "distance_to_the_next_conduction_band_eV": 0.41, "hole_mass_mₑ": 0.82, "hole_masses_by_direction_mₑ": {"in the ab plane": 0.55, "along c": "over 50"}, "hole_density_of_states_mass_mₑ": 4.1, "effective_density_of_valence_states_at_300_K_per_cm3": 2.1e+20, "valence_top_at": "Γ", "distance_to_the_next_valence_band_eV": 0.0}, "ground_state": {"method": "r²SCAN", "program": "dft", "energy_above_hull_meV_per_atom": 39, "magnetic_order": "none"}, "notes_on_the_results": {"notes": ["Holes, whose edge lies at Γ: 0.55 mₑ in the ab plane and 150 along c, with a harmonic mean of 0.82. Their density-of-states mass, with all bands and valleys, is 4.07 mₑ. Two bands meet at the edge, to within 5 meV."]}, "run_times": {"this_property": ["r²SCAN single point with band energies, 3 runs (8 atoms, 64 k-points): from 9 s (bands at 1 k-point) to 32 s (bands at 132 k-points) on 4 vCPUs (AMD EPYC), summing to 54 s.", "r²SCAN single point with band energies, 4 runs (8 atoms, 64 k-points): from 8 s (bands at 249 k-points) to 15 s (bands at 320 k-points) on 16 vCPUs (AMD EPYC), summing to 44 s.", "BoltzTraP2, band interpolation and Boltzmann transport (8 atoms, 4 bands, 655 irreducible k-points): 25 s on 4 vCPUs (AMD EPYC).", "Together these used 17 vCPU-minutes."]}}